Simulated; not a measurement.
{"series": "On ZnF₂(110), one Zn atom takes one OCH₃ after another", "what_changes": "their number", "about": "These values are gathered from the members' own records, and the series may have further members that aren't given here. A pair of members is compared in the methods that have both. The methods disagree on it if two put it in opposite orders, each by more than any stated margin, and it's otherwise too close to tell if one is within that margin. Signs are counted likewise. A percentage is null where the mean size is within the margin. Agreement between methods doesn't show that they're right.", "quantities": [{"quantity": "the energy to take up the last ligand from its acid, in eV", "methods_and_checks": ["A model of a step in thermal atomic layer etching. Materials and reagents are varied systematically, so this pair needn't be a known or workable etch. Each value is the energy of its equation's right side less the left, so a large positive one is a very unfavourable step. What isn't in square brackets is a gas. Each gas is the one written molecule, though some would condense or form dimers, as those of Al and Ga do strongly. Plane-wave PAW DFT, with no zero-point terms. Learned potentials proposed the structures, r²SCAN+rVV10 converged them, and any other method is a single point on those. RPBE has no dispersion term, so can put a state that dispersion binds, as it does a large adsorbed molecule, far too high. This sort missed our check against the temperatures at which chlorosilanes and TiCl₄ begin to etch fluoride powders, which tests only an order. Over 17 cases, the energy of an atom's whole removal from one flat face in r²SCAN+rVV10 put 28 of 38 like pairs (74%) in the measured order, where the mark was 75% and chance gives 50%. Those cases rest on seven slabs, and no other ligand or sort of surface was tested. With two or more ligands on the atom, one search alone can miss a far lower form. "], "members": [{"member": "1", "note": "[surface] + CH₃OH → [Zn with 1 OCH₃] + HF.", "r²SCAN+rVV10": 0.03, "HSE06-D3(BJ)": 0.04, "rev-vdW-DF2": -0.06, "RPBE": 0.29, "ωB97M-V": 0.0}, {"member": "2", "note": "[Zn with 1 OCH₃] + CH₃OH → [Zn with 2 OCH₃] + HF.", "r²SCAN+rVV10": 0.15, "HSE06-D3(BJ)": 0.18, "rev-vdW-DF2": 0.09, "RPBE": 0.48, "ωB97M-V": 0.13}], "agreement": {"margin": 0.03, "all methods but RPBE": {"on_each_member's_sign": {"agree": 1, "disagree": 1}, "on_each_pair's_order": {"agree": 1, "disagree": 0}}, "all methods": {"on_each_member's_sign": {"agree": 1, "disagree": 1}, "on_each_pair's_order": {"agree": 1, "disagree": 0}}, "HSE06-D3(BJ) against r²SCAN+rVV10": {"on_each_member's_sign": {"agree": 1, "disagree": 0, "too_close_to_tell": 1}, "on_each_pair's_order": {"agree": 1, "disagree": 0}, "mean_difference": 0.02, "mean_absolute_difference_as_percent_of_the_mean_size": 22.2, "mean_absolute_difference_in_changes_between_members_as_percent_of_their_mean_size": 16.7}, "rev-vdW-DF2 against r²SCAN+rVV10": {"on_each_member's_sign": {"agree": 1, "disagree": 0, "too_close_to_tell": 1}, "on_each_pair's_order": {"agree": 1, "disagree": 0}, "mean_difference": -0.075, "mean_absolute_difference_as_percent_of_the_mean_size": 83.3, "mean_absolute_difference_in_changes_between_members_as_percent_of_their_mean_size": 25.0}, "ωB97M-V against r²SCAN+rVV10": {"on_each_member's_sign": {"agree": 1, "disagree": 0, "too_close_to_tell": 1}, "on_each_pair's_order": {"agree": 1, "disagree": 0}, "mean_difference": -0.025, "mean_absolute_difference_as_percent_of_the_mean_size": 27.8, "mean_absolute_difference_in_changes_between_members_as_percent_of_their_mean_size": 8.3}, "RPBE against r²SCAN+rVV10": {"on_each_member's_sign": {"agree": 1, "disagree": 0, "too_close_to_tell": 1}, "on_each_pair's_order": {"agree": 1, "disagree": 0}, "mean_difference": 0.295, "mean_absolute_difference_as_percent_of_the_mean_size": 327.8, "mean_absolute_difference_in_changes_between_members_as_percent_of_their_mean_size": 58.3}}}, {"quantity": "the energy for the atom to leave with its ligands, in eV", "methods_and_checks": ["A model of a step in thermal atomic layer etching. Materials and reagents are varied systematically, so this pair needn't be a known or workable etch. Each value is the energy of its equation's right side less the left, so a large positive one is a very unfavourable step. What isn't in square brackets is a gas. Each gas is the one written molecule, though some would condense or form dimers, as those of Al and Ga do strongly. Plane-wave PAW DFT, with no zero-point terms. Learned potentials proposed the structures, r²SCAN+rVV10 converged them, and any other method is a single point on those. RPBE has no dispersion term, so can put a state that dispersion binds, as it does a large adsorbed molecule, far too high. This sort missed our check against the temperatures at which chlorosilanes and TiCl₄ begin to etch fluoride powders, which tests only an order. Over 17 cases, the energy of an atom's whole removal from one flat face in r²SCAN+rVV10 put 28 of 38 like pairs (74%) in the measured order, where the mark was 75% and chance gives 50%. Those cases rest on seven slabs, and no other ligand or sort of surface was tested. With two or more ligands on the atom, one search alone can miss a far lower form. "], "members": [{"member": "1", "note": "[Zn with 1 OCH₃] → [vacancy] + ZnF(OCH₃). In r²SCAN+rVV10 the vacancy can heal by 0.7 eV.", "r²SCAN+rVV10": 4.36, "HSE06-D3(BJ)": 3.91, "rev-vdW-DF2": 3.49, "RPBE": 1.93, "ωB97M-V": 4.24}, {"member": "2", "note": "[Zn with 2 OCH₃] → [vacancy] + Zn(OCH₃)₂. In r²SCAN+rVV10 the vacancy can heal by 0.7 eV.", "r²SCAN+rVV10": 4.62, "HSE06-D3(BJ)": 4.14, "rev-vdW-DF2": 3.79, "RPBE": 1.89, "ωB97M-V": 4.55}], "agreement": {"margin": 0.03, "all methods but RPBE": {"on_each_member's_sign": {"agree": 2, "disagree": 0}, "on_each_pair's_order": {"agree": 1, "disagree": 0}}, "all methods": {"on_each_member's_sign": {"agree": 2, "disagree": 0}, "on_each_pair's_order": {"agree": 0, "disagree": 1}}, "HSE06-D3(BJ) against r²SCAN+rVV10": {"on_each_member's_sign": {"agree": 2, "disagree": 0}, "on_each_pair's_order": {"agree": 1, "disagree": 0}, "mean_difference": -0.465, "mean_absolute_difference_as_percent_of_the_mean_size": 10.4, "mean_absolute_difference_in_changes_between_members_as_percent_of_their_mean_size": 11.5}, "rev-vdW-DF2 against r²SCAN+rVV10": {"on_each_member's_sign": {"agree": 2, "disagree": 0}, "on_each_pair's_order": {"agree": 1, "disagree": 0}, "mean_difference": -0.85, "mean_absolute_difference_as_percent_of_the_mean_size": 18.9, "mean_absolute_difference_in_changes_between_members_as_percent_of_their_mean_size": 15.4}, "ωB97M-V against r²SCAN+rVV10": {"on_each_member's_sign": {"agree": 2, "disagree": 0}, "on_each_pair's_order": {"agree": 1, "disagree": 0}, "mean_difference": -0.095, "mean_absolute_difference_as_percent_of_the_mean_size": 2.1, "mean_absolute_difference_in_changes_between_members_as_percent_of_their_mean_size": 19.2}, "RPBE against r²SCAN+rVV10": {"on_each_member's_sign": {"agree": 2, "disagree": 0}, "on_each_pair's_order": {"agree": 0, "disagree": 1}, "mean_difference": -2.58, "mean_absolute_difference_as_percent_of_the_mean_size": 57.5, "mean_absolute_difference_in_changes_between_members_as_percent_of_their_mean_size": 115.4}}}, {"quantity": "the energy of the whole removal from this site, in eV", "methods_and_checks": ["A model of a step in thermal atomic layer etching. Materials and reagents are varied systematically, so this pair needn't be a known or workable etch. Each value is the energy of its equation's right side less the left, so a large positive one is a very unfavourable step. What isn't in square brackets is a gas. Each gas is the one written molecule, though some would condense or form dimers, as those of Al and Ga do strongly. Plane-wave PAW DFT, with no zero-point terms. Learned potentials proposed the structures, r²SCAN+rVV10 converged them, and any other method is a single point on those. RPBE has no dispersion term, so can put a state that dispersion binds, as it does a large adsorbed molecule, far too high. This sort missed our check against the temperatures at which chlorosilanes and TiCl₄ begin to etch fluoride powders, which tests only an order. Over 17 cases, the energy of an atom's whole removal from one flat face in r²SCAN+rVV10 put 28 of 38 like pairs (74%) in the measured order, where the mark was 75% and chance gives 50%. Those cases rest on seven slabs, and no other ligand or sort of surface was tested. With two or more ligands on the atom, one search alone can miss a far lower form. "], "members": [{"member": "1", "note": "[surface] + CH₃OH → [vacancy] + ZnF(OCH₃) + HF. In r²SCAN+rVV10 the vacancy can heal by 0.7 eV.", "r²SCAN+rVV10": 4.39, "HSE06-D3(BJ)": 3.95, "rev-vdW-DF2": 3.42, "RPBE": 2.21, "ωB97M-V": 4.24}, {"member": "2", "note": "[surface] + 2 CH₃OH → [vacancy] + Zn(OCH₃)₂ + 2 HF. In r²SCAN+rVV10 the vacancy can heal by 0.7 eV.", "r²SCAN+rVV10": 4.8, "HSE06-D3(BJ)": 4.36, "rev-vdW-DF2": 3.81, "RPBE": 2.66, "ωB97M-V": 4.67}], "agreement": {"margin": 0.03, "all methods but RPBE": {"on_each_member's_sign": {"agree": 2, "disagree": 0}, "on_each_pair's_order": {"agree": 1, "disagree": 0}}, "all methods": {"on_each_member's_sign": {"agree": 2, "disagree": 0}, "on_each_pair's_order": {"agree": 1, "disagree": 0}}, "HSE06-D3(BJ) against r²SCAN+rVV10": {"on_each_member's_sign": {"agree": 2, "disagree": 0}, "on_each_pair's_order": {"agree": 1, "disagree": 0}, "mean_difference": -0.44, "mean_absolute_difference_as_percent_of_the_mean_size": 9.6, "mean_absolute_difference_in_changes_between_members_as_percent_of_their_mean_size": 0.0}, "rev-vdW-DF2 against r²SCAN+rVV10": {"on_each_member's_sign": {"agree": 2, "disagree": 0}, "on_each_pair's_order": {"agree": 1, "disagree": 0}, "mean_difference": -0.98, "mean_absolute_difference_as_percent_of_the_mean_size": 21.3, "mean_absolute_difference_in_changes_between_members_as_percent_of_their_mean_size": 4.9}, "ωB97M-V against r²SCAN+rVV10": {"on_each_member's_sign": {"agree": 2, "disagree": 0}, "on_each_pair's_order": {"agree": 1, "disagree": 0}, "mean_difference": -0.14, "mean_absolute_difference_as_percent_of_the_mean_size": 3.0, "mean_absolute_difference_in_changes_between_members_as_percent_of_their_mean_size": 4.9}, "RPBE against r²SCAN+rVV10": {"on_each_member's_sign": {"agree": 2, "disagree": 0}, "on_each_pair's_order": {"agree": 1, "disagree": 0}, "mean_difference": -2.16, "mean_absolute_difference_as_percent_of_the_mean_size": 47.0, "mean_absolute_difference_in_changes_between_members_as_percent_of_their_mean_size": 9.8}}}, {"quantity": "the energy of the whole removal from the bulk crystal, in eV", "methods_and_checks": ["A model of a step in thermal atomic layer etching. Materials and reagents are varied systematically, so this pair needn't be a known or workable etch. Each value is the energy of its equation's right side less the left, so a large positive one is a very unfavourable step. What isn't in square brackets is a gas. Each gas is the one written molecule, though some would condense or form dimers, as those of Al and Ga do strongly. Plane-wave PAW DFT, with no zero-point terms. Learned potentials proposed the structures, r²SCAN+rVV10 converged them, and any other method is a single point on those. RPBE has no dispersion term, so can put a state that dispersion binds, as it does a large adsorbed molecule, far too high. This sort missed our check against the temperatures at which chlorosilanes and TiCl₄ begin to etch fluoride powders, which tests only an order. Over 17 cases, the energy of an atom's whole removal from one flat face in r²SCAN+rVV10 put 28 of 38 like pairs (74%) in the measured order, where the mark was 75% and chance gives 50%. Those cases rest on seven slabs, and no other ligand or sort of surface was tested. With two or more ligands on the atom, one search alone can miss a far lower form. "], "members": [{"member": "1", "note": "[Zn's share of the crystal] + CH₃OH → ZnF(OCH₃) + HF.", "r²SCAN+rVV10": 3.21, "HSE06-D3(BJ)": 2.94, "rev-vdW-DF2": 2.5, "RPBE": 1.66, "ωB97M-V": 3.11}, {"member": "2", "note": "[Zn's share of the crystal] + 2 CH₃OH → Zn(OCH₃)₂ + 2 HF.", "r²SCAN+rVV10": 3.63, "HSE06-D3(BJ)": 3.35, "rev-vdW-DF2": 2.88, "RPBE": 2.1, "ωB97M-V": 3.55}], "agreement": {"margin": 0.03, "all methods but RPBE": {"on_each_member's_sign": {"agree": 2, "disagree": 0}, "on_each_pair's_order": {"agree": 1, "disagree": 0}}, "all methods": {"on_each_member's_sign": {"agree": 2, "disagree": 0}, "on_each_pair's_order": {"agree": 1, "disagree": 0}}, "HSE06-D3(BJ) against r²SCAN+rVV10": {"on_each_member's_sign": {"agree": 2, "disagree": 0}, "on_each_pair's_order": {"agree": 1, "disagree": 0}, "mean_difference": -0.275, "mean_absolute_difference_as_percent_of_the_mean_size": 8.0, "mean_absolute_difference_in_changes_between_members_as_percent_of_their_mean_size": 2.4}, "rev-vdW-DF2 against r²SCAN+rVV10": {"on_each_member's_sign": {"agree": 2, "disagree": 0}, "on_each_pair's_order": {"agree": 1, "disagree": 0}, "mean_difference": -0.73, "mean_absolute_difference_as_percent_of_the_mean_size": 21.3, "mean_absolute_difference_in_changes_between_members_as_percent_of_their_mean_size": 9.5}, "ωB97M-V against r²SCAN+rVV10": {"on_each_member's_sign": {"agree": 2, "disagree": 0}, "on_each_pair's_order": {"agree": 1, "disagree": 0}, "mean_difference": -0.09, "mean_absolute_difference_as_percent_of_the_mean_size": 2.6, "mean_absolute_difference_in_changes_between_members_as_percent_of_their_mean_size": 4.8}, "RPBE against r²SCAN+rVV10": {"on_each_member's_sign": {"agree": 2, "disagree": 0}, "on_each_pair's_order": {"agree": 1, "disagree": 0}, "mean_difference": -1.54, "mean_absolute_difference_as_percent_of_the_mean_size": 45.0, "mean_absolute_difference_in_changes_between_members_as_percent_of_their_mean_size": 4.8}}}, {"quantity": "the energy to take up the last ligand from another reagent, in eV", "methods_and_checks": ["A model of a step in thermal atomic layer etching. Materials and reagents are varied systematically, so this pair needn't be a known or workable etch. Each value is the energy of its equation's right side less the left, so a large positive one is a very unfavourable step. What isn't in square brackets is a gas. Each gas is the one written molecule, though some would condense or form dimers, as those of Al and Ga do strongly. Plane-wave PAW DFT, with no zero-point terms. Learned potentials proposed the structures, r²SCAN+rVV10 converged them, and any other method is a single point on those. RPBE has no dispersion term, so can put a state that dispersion binds, as it does a large adsorbed molecule, far too high. This sort missed our check against the temperatures at which chlorosilanes and TiCl₄ begin to etch fluoride powders, which tests only an order. Over 17 cases, the energy of an atom's whole removal from one flat face in r²SCAN+rVV10 put 28 of 38 like pairs (74%) in the measured order, where the mark was 75% and chance gives 50%. Those cases rest on seven slabs, and no other ligand or sort of surface was tested. With two or more ligands on the atom, one search alone can miss a far lower form. "], "members": [{"member": "1", "note": "[surface] + Si(CH₃)₃(OCH₃) → [Zn with 1 OCH₃] + SiF(CH₃)₃.", "r²SCAN+rVV10": -0.52, "HSE06-D3(BJ)": -0.46, "rev-vdW-DF2": -0.57, "RPBE": -0.33, "ωB97M-V": -0.52}, {"member": "2", "note": "[Zn with 1 OCH₃] + Si(CH₃)₃(OCH₃) → [Zn with 2 OCH₃] + SiF(CH₃)₃.", "r²SCAN+rVV10": -0.39, "HSE06-D3(BJ)": -0.33, "rev-vdW-DF2": -0.42, "RPBE": -0.13, "ωB97M-V": -0.39}], "agreement": {"margin": 0.03, "all methods but RPBE": {"on_each_member's_sign": {"agree": 2, "disagree": 0}, "on_each_pair's_order": {"agree": 1, "disagree": 0}}, "all methods": {"on_each_member's_sign": {"agree": 2, "disagree": 0}, "on_each_pair's_order": {"agree": 1, "disagree": 0}}, "HSE06-D3(BJ) against r²SCAN+rVV10": {"on_each_member's_sign": {"agree": 2, "disagree": 0}, "on_each_pair's_order": {"agree": 1, "disagree": 0}, "mean_difference": 0.06, "mean_absolute_difference_as_percent_of_the_mean_size": 13.2, "mean_absolute_difference_in_changes_between_members_as_percent_of_their_mean_size": 0.0}, "rev-vdW-DF2 against r²SCAN+rVV10": {"on_each_member's_sign": {"agree": 2, "disagree": 0}, "on_each_pair's_order": {"agree": 1, "disagree": 0}, "mean_difference": -0.04, "mean_absolute_difference_as_percent_of_the_mean_size": 8.8, "mean_absolute_difference_in_changes_between_members_as_percent_of_their_mean_size": 15.4}, "ωB97M-V against r²SCAN+rVV10": {"on_each_member's_sign": {"agree": 2, "disagree": 0}, "on_each_pair's_order": {"agree": 1, "disagree": 0}, "mean_difference": 0.0, "mean_absolute_difference_as_percent_of_the_mean_size": 0.0, "mean_absolute_difference_in_changes_between_members_as_percent_of_their_mean_size": 0.0}, "RPBE against r²SCAN+rVV10": {"on_each_member's_sign": {"agree": 2, "disagree": 0}, "on_each_pair's_order": {"agree": 1, "disagree": 0}, "mean_difference": 0.225, "mean_absolute_difference_as_percent_of_the_mean_size": 49.5, "mean_absolute_difference_in_changes_between_members_as_percent_of_their_mean_size": 53.8}}}, {"quantity": "the energy of the whole removal from this site by that reagent, in eV", "methods_and_checks": ["A model of a step in thermal atomic layer etching. Materials and reagents are varied systematically, so this pair needn't be a known or workable etch. Each value is the energy of its equation's right side less the left, so a large positive one is a very unfavourable step. What isn't in square brackets is a gas. Each gas is the one written molecule, though some would condense or form dimers, as those of Al and Ga do strongly. Plane-wave PAW DFT, with no zero-point terms. Learned potentials proposed the structures, r²SCAN+rVV10 converged them, and any other method is a single point on those. RPBE has no dispersion term, so can put a state that dispersion binds, as it does a large adsorbed molecule, far too high. This sort missed our check against the temperatures at which chlorosilanes and TiCl₄ begin to etch fluoride powders, which tests only an order. Over 17 cases, the energy of an atom's whole removal from one flat face in r²SCAN+rVV10 put 28 of 38 like pairs (74%) in the measured order, where the mark was 75% and chance gives 50%. Those cases rest on seven slabs, and no other ligand or sort of surface was tested. With two or more ligands on the atom, one search alone can miss a far lower form. "], "members": [{"member": "1", "note": "[surface] + Si(CH₃)₃(OCH₃) → [vacancy] + ZnF(OCH₃) + SiF(CH₃)₃. In r²SCAN+rVV10 the vacancy can heal by 0.7 eV.", "r²SCAN+rVV10": 3.84, "HSE06-D3(BJ)": 3.45, "rev-vdW-DF2": 2.92, "RPBE": 1.6, "ωB97M-V": 3.73}, {"member": "2", "note": "[surface] + 2 Si(CH₃)₃(OCH₃) → [vacancy] + Zn(OCH₃)₂ + 2 SiF(CH₃)₃. In r²SCAN+rVV10 the vacancy can heal by 0.7 eV.", "r²SCAN+rVV10": 3.71, "HSE06-D3(BJ)": 3.34, "rev-vdW-DF2": 2.8, "RPBE": 1.43, "ωB97M-V": 3.64}], "agreement": {"margin": 0.03, "all methods but RPBE": {"on_each_member's_sign": {"agree": 2, "disagree": 0}, "on_each_pair's_order": {"agree": 1, "disagree": 0}}, "all methods": {"on_each_member's_sign": {"agree": 2, "disagree": 0}, "on_each_pair's_order": {"agree": 1, "disagree": 0}}, "HSE06-D3(BJ) against r²SCAN+rVV10": {"on_each_member's_sign": {"agree": 2, "disagree": 0}, "on_each_pair's_order": {"agree": 1, "disagree": 0}, "mean_difference": -0.38, "mean_absolute_difference_as_percent_of_the_mean_size": 10.1, "mean_absolute_difference_in_changes_between_members_as_percent_of_their_mean_size": 15.4}, "rev-vdW-DF2 against r²SCAN+rVV10": {"on_each_member's_sign": {"agree": 2, "disagree": 0}, "on_each_pair's_order": {"agree": 1, "disagree": 0}, "mean_difference": -0.915, "mean_absolute_difference_as_percent_of_the_mean_size": 24.2, "mean_absolute_difference_in_changes_between_members_as_percent_of_their_mean_size": 7.7}, "ωB97M-V against r²SCAN+rVV10": {"on_each_member's_sign": {"agree": 2, "disagree": 0}, "on_each_pair's_order": {"agree": 1, "disagree": 0}, "mean_difference": -0.09, "mean_absolute_difference_as_percent_of_the_mean_size": 2.4, "mean_absolute_difference_in_changes_between_members_as_percent_of_their_mean_size": 30.8}, "RPBE against r²SCAN+rVV10": {"on_each_member's_sign": {"agree": 2, "disagree": 0}, "on_each_pair's_order": {"agree": 1, "disagree": 0}, "mean_difference": -2.26, "mean_absolute_difference_as_percent_of_the_mean_size": 59.9, "mean_absolute_difference_in_changes_between_members_as_percent_of_their_mean_size": 30.8}}}]}